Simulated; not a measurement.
{"series": "P adatoms on metals' close-packed faces", "what_changes": "the substrate's metal", "about": "These values are gathered from the members' own records, and the series may have further members that aren't given here. A pair of members is compared in the methods that have both. The methods disagree on it if two put it in opposite orders, each by more than any stated margin, and it's otherwise too close to tell if one is within that margin. Signs are counted likewise. A percentage is null where the mean size is within the margin. Agreement between methods doesn't show that they're right.", "quantities": [{"quantity": "barrier for hopping, in the easiest direction, in eV", "methods_and_checks": ["Plane-wave PAW in the DFT code. Sites and paths were searched on a learned potential that was corrected to each member's first method, and were converged in every semilocal one, while any hybrid's values are single points. A barrier for hopping is the highest saddle on the lowest route that was found from the adatom's lowest site to a copy of it, less that site's energy. On flat faces, mostly of metals, r²SCAN+rVV10's barriers have a median error of 26% against 87 measurements, which misses our mark of 20%."], "members": [{"member": "Mg(0001)", "r²SCAN+rVV10": 0.215, "PBEsol": 0.212, "RPBE": 0.177}, {"member": "Al(111)", "r²SCAN+rVV10": 0.379, "PBEsol": 0.336, "RPBE": 0.374}, {"member": "Ti(0001)", "note": "Its own record lists a doubt.", "PBEsol": 0.273, "r²SCAN+rVV10": 0.25, "RPBE": 0.111}, {"member": "Co(0001)", "note": "Its own record lists a doubt.", "RPBE": 0.136, "r²SCAN+rVV10": 0.092}, {"member": "fcc Co(111)", "note": "Its own record lists a doubt.", "RPBE": 0.105, "r²SCAN+rVV10": 0.146}, {"member": "Ni(111)", "RPBE": 0.157, "r²SCAN+rVV10": 0.194}, {"member": "Cu(111)", "r²SCAN+rVV10": 0.074, "PBEsol": 0.073, "RPBE": 0.076}, {"member": "Zn(0001)", "r²SCAN+rVV10": 0.287, "PBEsol": 0.251, "RPBE": 0.343}, {"member": "Zr(0001)", "note": "Its own record lists a doubt.", "PBEsol": 0.275, "r²SCAN+rVV10": 0.175, "RPBE": 0.15}, {"member": "Ru(0001)", "r²SCAN+rVV10": 0.492, "PBEsol": 0.464, "RPBE": 0.444}, {"member": "Rh(111)", "note": "Its own record lists a doubt.", "PBEsol": 0.44, "r²SCAN+rVV10": 0.465, "RPBE": 0.431}, {"member": "Pd(111)", "note": "Its own record lists a doubt.", "PBEsol": 0.292, "r²SCAN+rVV10": 0.291, "RPBE": 0.251}, {"member": "Ag(111)", "r²SCAN+rVV10": 0.127, "PBEsol": 0.141, "RPBE": 0.11}, {"member": "Hf(0001)", "note": "Its own record lists a doubt.", "PBEsol": 0.108, "r²SCAN+rVV10": 0.198, "RPBE": 0.182}, {"member": "Re(0001)", "r²SCAN+rVV10": 0.207, "PBEsol": 0.219, "RPBE": 0.198}, {"member": "Os(0001)", "r²SCAN+rVV10": 0.556, "PBEsol": 0.519, "RPBE": 0.5}, {"member": "Ir(111)", "r²SCAN+rVV10": 0.554, "PBEsol": 0.524, "RPBE": 0.502}, {"member": "Pt(111)", "note": "Its own record lists a doubt.", "r²SCAN+rVV10": 0.568, "PBEsol": 0.529, "RPBE": 0.518}, {"member": "Au(111)", "r²SCAN+rVV10": 0.402, "PBEsol": 0.383, "RPBE": 0.358}], "agreement": {"margin": 0.02, "RPBE against r²SCAN+rVV10": {"on_each_member's_sign": {"agree": 19, "disagree": 0}, "on_each_pair's_order": {"agree": 144, "disagree": 8, "too_close_to_tell": 19}, "mean_difference": -0.0289, "mean_absolute_difference_as_percent_of_the_mean_size": 13.3, "mean_absolute_difference_in_changes_between_members_as_percent_of_their_mean_size": 22.2}, "PBEsol against r²SCAN+rVV10": {"on_each_member's_sign": {"agree": 16, "disagree": 0}, "on_each_pair's_order": {"agree": 104, "disagree": 6, "too_close_to_tell": 10}, "mean_difference": -0.0126, "mean_absolute_difference_as_percent_of_the_mean_size": 9.6, "mean_absolute_difference_in_changes_between_members_as_percent_of_their_mean_size": 22.7}}}, {"quantity": "adsorption energy, in eV", "methods_and_checks": ["Plane-wave PAW in the DFT code. Sites and paths were searched on a learned potential that was corrected to each member's first method, and were converged in every semilocal one, while any hybrid's values are single points. An adsorption energy is from the clean slab and the free atom, and is negative where the atom binds. Against 26 measured adsorption energies of metal atoms, nearly all on metals, r²SCAN+rVV10's median error is 26% (0.53 eV; always guessing the measured median gives 15%), and it binds too strongly in 21. That misses our mark of 10%."], "members": [{"member": "Mg(0001)", "r²SCAN+rVV10": -3.831, "PBEsol": -4.131, "RPBE": -3.539}, {"member": "Al(111)", "r²SCAN+rVV10": -4.428, "PBEsol": -4.735, "RPBE": -4.088}, {"member": "Ti(0001)", "note": "Its own record lists a doubt.", "PBEsol": -6.092, "r²SCAN+rVV10": -5.687, "RPBE": -5.194}, {"member": "Co(0001)", "note": "Its own record lists a doubt.", "RPBE": -4.304, "r²SCAN+rVV10": -4.773}, {"member": "fcc Co(111)", "note": "Its own record lists a doubt.", "RPBE": -4.28, "r²SCAN+rVV10": -4.94}, {"member": "Ni(111)", "RPBE": -4.489, "r²SCAN+rVV10": -5.101}, {"member": "Cu(111)", "r²SCAN+rVV10": -3.856, "PBEsol": -4.146, "RPBE": -3.291}, {"member": "Zn(0001)", "r²SCAN+rVV10": -3.254, "PBEsol": -3.584, "RPBE": -3.031}, {"member": "Zr(0001)", "note": "Its own record lists a doubt.", "PBEsol": -6.098, "r²SCAN+rVV10": -5.77, "RPBE": -5.242}, {"member": "Ru(0001)", "r²SCAN+rVV10": -5.797, "PBEsol": -6.065, "RPBE": -5.151}, {"member": "Rh(111)", "note": "Its own record lists a doubt.", "PBEsol": -6.062, "r²SCAN+rVV10": -5.747, "RPBE": -5.104}, {"member": "Pd(111)", "note": "Its own record lists a doubt.", "PBEsol": -5.991, "r²SCAN+rVV10": -5.495, "RPBE": -4.91}, {"member": "Ag(111)", "r²SCAN+rVV10": -2.908, "PBEsol": -3.336, "RPBE": -2.433}, {"member": "Hf(0001)", "note": "Its own record lists a doubt.", "PBEsol": -5.863, "r²SCAN+rVV10": -5.724, "RPBE": -5.179}, {"member": "Re(0001)", "r²SCAN+rVV10": -5.431, "PBEsol": -5.711, "RPBE": -4.823}, {"member": "Os(0001)", "r²SCAN+rVV10": -5.849, "PBEsol": -6.105, "RPBE": -5.208}, {"member": "Ir(111)", "r²SCAN+rVV10": -5.74, "PBEsol": -5.995, "RPBE": -5.072}, {"member": "Pt(111)", "note": "Its own record lists a doubt.", "r²SCAN+rVV10": -5.89, "PBEsol": -6.107, "RPBE": -5.208}, {"member": "Au(111)", "r²SCAN+rVV10": -3.736, "PBEsol": -4.152, "RPBE": -3.236}], "agreement": {"margin": 0.02, "all methods": {"on_each_member's_sign": {"agree": 19, "disagree": 0}, "on_each_pair's_order": {"agree": 149, "disagree": 14, "too_close_to_tell": 8}}, "RPBE against r²SCAN+rVV10": {"on_each_member's_sign": {"agree": 19, "disagree": 0}, "on_each_pair's_order": {"agree": 155, "disagree": 10, "too_close_to_tell": 6}, "mean_difference": 0.536, "mean_absolute_difference_as_percent_of_the_mean_size": 10.8, "mean_absolute_difference_in_changes_between_members_as_percent_of_their_mean_size": 13.3}, "PBEsol against r²SCAN+rVV10": {"on_each_member's_sign": {"agree": 16, "disagree": 0}, "on_each_pair's_order": {"agree": 101, "disagree": 7, "too_close_to_tell": 12}, "mean_difference": -0.314, "mean_absolute_difference_as_percent_of_the_mean_size": 6.4, "mean_absolute_difference_in_changes_between_members_as_percent_of_their_mean_size": 8.6}}}]}